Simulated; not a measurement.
{"formula": "Ba3CeSe7", "space_group": "Imm2", "property": "spin–orbit splittings at the band edges", "method": {"name": "r²SCAN with spin–orbit coupling", "program": "dft", "known_error": "In our tests on 11 semiconductors with no atom heavier than tellurium, r²SCAN's split-off energies were typically 5% under the measured ones (in Carrier and Wei, arXiv:cond-mat/0403409), while its gaps are usually too narrow, and its spin splittings have had only one test against measurement (Sakano et al., arXiv:1205.3005)."}, "notes": ["The bands, and so the gap, were made self-consistent with spin–orbit coupling, with no atom moved.", "Coordinates of k are in the reciprocal axes of the conventional cell.", "The remaining notes are on the crystal's structure and ground state.", "r²SCAN leaves the 4f electron of trivalent Ce at the Fermi level, which can make an insulator a metal. A partly filled 4f shell has several states in r²SCAN, and a calculation can end in one that is up to 0.1 eV per atom above the lowest."], "caution": "The crystal's structure or ground state is in some doubt; see the notes after the results.", "structure": {"cell": {"a": 5.784, "b": 12.408, "c": 9.49}, "sites": [["Ba", "2a", 0, 0, 0], ["Ba", "4d", 0, 0.2596, 0.2907], ["Ce", "2b", 0, 0.5, 0.9086], ["Se", "2a", 0, 0, 0.3543], ["Se", "4c", 0.295, 0, 0.6972], ["Se", "4d", 0, 0.2683, 0.9463], ["Se", "4d", 0, 0.4044, 0.6146]], "relaxed_in": "r²SCAN+rVV10", "starting_structure": "a calculated one, made by putting other elements into a structure from the Materials Project or the Crystallography Open Database and relaxing it with the learned potential PET-OMat"}, "values": {"r²SCAN_gap_without_the_coupling_eV": 1.04, "r²SCAN_gap_with_the_coupling_eV": 0.89, "valence_top_at": "near k = (0.54, 0, 0)", "conduction_bottom_at": "near k = (0.25, 0.5, 0.5)", "valence_spin_splitting_meV": 67, "conduction_spin_splitting_meV": 82}, "ground_state": {"method": "r²SCAN+rVV10", "program": "dft", "energy_above_hull_meV_per_atom": 0, "magnetic_order": "none"}, "notes_on_the_results": {"notes": ["Without the coupling, neither edge is a threefold level that lies clear of the other bands, so no split-off energy is given.", "Spins at the valence edge: the band's two branches lie 67 meV apart, with their spins along [0 1 0]. The edge is a valley away from the k-points at which time reversal makes them meet, so it has no linear coefficient.", "Spins at the conduction edge: the next level's spin isn't opposed to the edge's. The edge and the nearest level with an opposed spin lie 82 meV apart. The edge is a valley away from the k-points at which time reversal makes them meet, so it has no linear coefficient. Of such points the band comes nearest to the edge at the zone-boundary point k = (0.5, 0.5, 0), 11 meV higher, near which its branches part by 2αk, with α of 0.08 eV Å along [3 −1 0], under 0.05 along [0 0 1], and next to nothing at right angles to both.", "The remaining notes are on the crystal's structure and ground state.", "At its size, the gap in r²SCAN+rVV10 is typically 20 to 40% too narrow, by our tests, and can be under half the real one.", "Its Ce comes out tetravalent, with no moment, which is doubtful in a compound without N, O, F or Cl: in our tests Ce was trivalent in all 30 such compounds that had a gap and a measured structure, though most of their formulas ask for that. So the real crystal, if it exists, may have moments on Ce, and then a narrower gap or none, whatever the method's usual error."]}, "run_times": {"this_property": ["r²SCAN single point, 2 runs (11 atoms): 14 s (32 k-points) and 47 s (135 k-points) on 4 vCPUs (Intel Xeon 6975P-C).", "r²SCAN single point with band energies, 2 runs (11 atoms, 32 k-points): 26 s (bands at 57 k-points) and 67 s (bands at 43 k-points) on 4 vCPUs (Intel Xeon).", "r²SCAN+SOC single point with band energies (11 atoms, 32 k-points, with a search for the band edges over many further k-points): 49 s on 16 vCPUs (AMD EPYC).", "Together these used 23 vCPU-minutes."]}}